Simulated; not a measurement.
{"formula": "TiCoRuSi", "space_group": "F-43m", "property": "magnetocrystalline anisotropy and orbital moments", "method": {"name": "r²SCAN with spin–orbit coupling, in the projected form, by second variation, summed by tetrahedra", "program": "dft", "known_error": "On 20 ferromagnetic metals in our tests, given their measured structures and orders, it had the measured easy direction for 16 and the anisotropy constant within a factor of two for 10, but another order can reverse its sign. r²SCAN has no unique form for spins that can tilt. On 60 random magnets with small cells, in the DFT code but with smearing, older PAW data and coarser k-meshes, the spin–orbit part in its multicollinear form, which we trust less, differed from the projected form's by a median of 21%, and had the other sign for 6. In the projected form, second variation came within 10% of self-consistent runs for 56 of the 58 of those that had both."}, "notes": ["The anisotropy is for 0 K, and includes the dipolar energy. We haven't tested the orbital moments against measurements.", "The remaining notes are on the crystal's structure and ground state.", "r²SCAN puts the magnetic metals Cr, Fe and Co too low in energy beside many of their compounds, so one that has been made can seem unstable, most of all where that element is among its competing phases.", "r²SCAN can give a metal moments that are too large, or that the real one lacks, and can choose the wrong order."], "structure": {"cell": {"a": 5.862}, "sites": [["Ti", "4a", 0, 0, 0], ["Co", "4c", 0.25, 0.25, 0.25], ["Ru", "4d", 0.75, 0.75, 0.75], ["Si", "4b", 0.5, 0.5, 0.5]], "relaxed_in": "r²SCAN", "starting_structure": "a calculated one from the Open Quantum Materials Database"}, "values": {"anisotropy_constant_MJ_per_m3": -0.23, "anisotropy_energy_meV_per_magnetic_atom": -0.073, "easy_plane_at_right_angles_to": "c", "direction_is_clear_of_the_k_point_error": true, "orbital_moments_μB": {"spins along c": {"Co": 0.034, "Ru": 0.003}, "spins along a": {"Co": 0.032, "Ru": 0.003}}}, "ground_state": {"method": "r²SCAN", "program": "dft", "energy_above_hull_meV_per_atom": 90, "magnetic_order": "antiferromagnetic"}, "notes_on_the_results": {"notes": ["In the calculated order, spins are opposed in 2/3 of the Co–Co pairs at 4.14 Å and in none at 5.86 Å. The real crystal's pattern can be another.", "Spin–orbit coupling is added to the collinear state by second variation. In r²SCAN the spin moments within atomic spheres are Co ±1.27, Ru ±0.10 μB.", "The spins lie in the plane at right angles to c. Along c they cost 0.073 meV per magnetic atom more, so K = −0.232 MJ/m³, to within about 0.012 from the k-points and how they are summed. The order has less symmetry than the crystal, and this is for the domain whose spins are reversed by the shortest step along [011] and kept by that along [110].", "In meV per magnetic atom, the energy along a less that along c is made of −0.069 from spin–orbit coupling in second variation with smearing, +0.002 from removing the smearing and −0.007 from the dipolar fields between the atoms (without a sample's shape). Half the change in each element's spin–orbit energy is Ti −0.011, Co −0.082, Ru +0.023, Si +0.004. That splits what two elements cause together equally between them, and would add up to the first part if second order were exact.", "Orbital moments are means over a site's atoms, projected on orthogonalised (Löwdin) atomic orbitals, in second variation, and positive where parallel to the atom's spin.", "The dipolar part is summed over the spin density of the run without spin–orbit coupling. It leaves out each atom's field on itself, taking an atom to be all the points that lie nearest to it. With touching spheres as the atoms, it would be −0.006 meV per magnetic atom, in place of −0.007.", "In its projected form, r²SCAN sees the spin density only along the direction that is being tested, so a tilt of the spins away from that direction has no exchange field.", "The finest k-mesh has 4,536 points. The directions' energies are summed on it by tetrahedra, which have no smearing but converge more slowly with the k-mesh. The density, the spin and orbital moments and the elements' shares have a Gaussian smearing of 0.1 eV. The PAW data and the cutoff, of 561 eV, are the defaults of the DFT code."]}, "run_times": {"this_property": ["r²SCAN single point (8 atoms, 567 k-points, spin-polarised): 25 s on 4 vCPUs (Intel Xeon).", "NumPy and SciPy, dipolar sum over the spin density: 3 s on 4 vCPUs (Intel Xeon).", "r²SCAN single point with force-theorem magnetic anisotropy, continued from the converged state (8 atoms, 567 k-points, 4,536-point k-mesh for the non-self-consistent bands, spin-polarised): 4.3 min on 4 vCPUs (Intel Xeon).", "Together these used 19 vCPU-minutes."]}}